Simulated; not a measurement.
{"formula": "YTiTaIr2", "space_group": "I-4m2", "property": "optical response and colour of a metal", "method": {"name": "r²SCAN", "program": "dft", "known_error": "In our tests on 21 metals, its reflectance near 633 nm missed the measured one by 4 percentage points in the median, but by 19 to 28 in copper, TiN and AuAl₂, and in an earlier test by 38 in VN."}, "notes": ["The spectrum is that of independent particles, without local fields or spin–orbit coupling. The free electrons' damping isn't calculated, but taken as 0.1 eV. The transitions between bands are smeared by 0.1 eV, and their lifetimes, which would smooth peaks and dips, are left out.", "A reflectance is a flat surface's at normal incidence, and the colour is that of its mirror reflection in daylight. They and ε are means over polarisations. The film is free-standing and has that mean ε, and the sunlight is AM1.5G. The sphere is far smaller than the wavelength, and a value for a range is a mean over photon energy. The dip is the lowest clear local minimum from 390 to 750 nm, and its place is only rough.", "The lowest plasmon is taken as the first energy at which ε₁ rises through zero with an ε₂ under 2, or under 5 if that zero is sharp. The strongest peak of energy loss can lie far higher. Over 8 eV ε₁ often grazes zero, so the plasmon can be many eV wide, and another zero could have counted. Its energy hasn't been tested against measurement."], "structure": {"cell": {"a": 4.337, "c": 10.532}, "sites": [["Y", "2a", 0, 0, 0], ["Ti", "2c", 0, 0.5, 0.25], ["Ta", "2d", 0, 0.5, 0.75], ["Ir", "4e", 0, 0, 0.3781]], "relaxed_in": "r²SCAN", "starting_structure": "a calculated one from the Alexandria database"}, "values": {"unscreened_plasma_energy_of_free_electrons_eV": 3.75, "least_unscreened_plasma_energy_over_polarisations_eV": 3.44, "polarisation_of_plasmon_and_onset": "across c", "lowest_plasmon_eV": 14.41, "interband_onset_eV": null, "reflectance_percent": {"450 nm": 40, "550 nm": 43, "633 nm": 48, "650 nm": 49}, "permittivity_at_633_nm": {"ε1": 0.64, "ε2": 16}, "dip_in_reflectance": {"wavelength_nm": 400, "reflectance_percent": 39}, "interband_ε2": {"0.5 eV": 34, "0.75 eV": 31, "1 eV": 24, "1.25 eV": 19, "1.5 eV": 23, "2 eV": 15, "3 eV": 12, "5 eV": 15}, "colour_CIELAB": {"L*": 72, "a*": 2, "b*": 3, "C*": 4}, "sunlight_absorbed_by_an_opaque_piece_percent": 49, "daylight_through_a_10_nm_film_percent": 32, "width_of_hyperbolic_range_eV": 0.0, "absorption_of_a_small_sphere_in_water_um2_per_um3": {"400 to 700 nm": 14, "700 to 1350 nm": 6.3}, "mean_interband_ε2_from_800_to_2500_nm": 25}, "ground_state": {"method": "r²SCAN", "program": "dft", "energy_above_hull_meV_per_atom": 12, "magnetic_order": "none"}, "notes_on_the_results": {"notes": ["The free electrons' plasma energy is 3.75 eV (3.9 across c and 3.4 along c). The plasmon is given for light polarised across c, where the crystal conducts best. That polarisation's ε₁ first rises through zero at 1.20 eV, but with an ε₂ of 17 that is too damped to count as a plasmon. The lowest zero that is sharp, or has little loss, is the plasmon at 14.41 eV.", "Up to 8 eV, the mean ε₂ of the transitions between bands has local peaks of 16 at 3.4 eV and 16 at 4.8 eV. For light polarised across c, the ε₂ of the transitions between bands is already over 1 at 0.3 eV, the lowest energy that is looked at, so no onset is given. A clear window, in which it stays under 1 just above the plasmon, is looked for only where the plasmon lies under 5 eV.", "At 633 nm, by axis, ε is 3.2 + 12i across c and −4.4 + 22i along c. Depending on the polarisation, it reflects 42% across c and 59% along c, a contrast of 17 points.", "The absorption of a small sphere of it in water has no strong, clear peak between 0.5 and 5 eV, but rises to 35 μm² per μm³ by 5 eV. The sphere's plasmon needs ε₁ near −3.5 and a small ε₂.", "From 4.44 eV to 4.99 eV, ε₁ is negative for one polarisation and positive for another, and that is the widest of several such stretches. But to count as hyperbolic it has to be larger in size than ε₂ in both, and no such range is 0.05 eV wide. Within that stretch it comes nearest at 4.82 eV, where ε is 2.8 + 16i across c and −2.7 + 16i along c."]}, "run_times": {"this_property": ["r²SCAN single point with independent-particle optics (5 atoms, 576 k-points, 92 bands, k·p interpolation between the k-points): 49 s on 4 vCPUs (AMD EPYC)."]}}